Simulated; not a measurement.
{"formula": "Sn", "space_group": "Fm-3m", "property": "surface energy and work function", "of": {"face": "(1 0 0)", "termination": "Sn, with Sn at 2.39 Å beneath it as cut"}, "method": {"name": "r²SCAN on a slab", "program": "dft", "known_error": "In our r²SCAN tests, work functions were 0.2 eV too low on average and up to 0.7 (37 faces of 16 crystals), and five elements' mean surface energies within 21% of measurement; compounds' are untested."}, "notes": ["The surface stress is rough: in our test on one face of a metal, it went from 0.8 to 1.9 N/m with the mesh and the thickness.", "The cut breaks 35.0 Sn–Sn (3.38 Å) bonds per nm², for the two new faces together.", "The slab is bare and stoichiometric. A learned potential (PET-OMat) chose its cut and starting positions, from which r²SCAN relaxed it. A reconstruction may have been missed, and no other thickness was tried.", "The values leave out spin–orbit coupling.", "The remaining notes are on the crystal's structure and ground state.", "r²SCAN puts grey tin, the reference for Sn, about 0.1 eV per atom too far below white tin, the metal (against the real difference in Mehl et al., arXiv:2010.07168). So a metal's formation energy can be about 0.1 eV too high for each Sn atom, as our fit to measured intermetallics also finds, with a wide scatter. That changes its energy above the hull only where elemental Sn is a competing phase."], "caution": "Some of these results are doubtful; see the notes after them.", "structure": {"cell": {"a": 4.781}, "sites": [["Sn", "4a", 0, 0, 0]], "relaxed_in": "r²SCAN", "starting_structure": "a calculated one from the Materials Project", "slab": {"atoms": 7, "thickness_A": 16.7, "surface_cell": {"a": 3.38, "b": 3.38, "gamma": 90.0}}}, "values": {"surface_energy_J_per_m2": 0.34, "work_function_eV": 4.19, "tensile_surface_stress_averaged_over_directions_N_per_m": 0.8, "outer_atoms_move_out_from_slab_middle_A": {"Sn": -0.12}}, "measured": ["Measured on Sn (I41/amd): mean surface energy 0.685 J/m² (solid-vapour, at the melting point).", "Measured on Sn (I41/amd): mean surface energy 0.68 J/m² (polycrystal).", "Measured on Sn (I41/amd): work function 4.4 eV ((100) face)."], "ground_state": {"method": "r²SCAN", "program": "dft", "energy_above_hull_meV_per_atom": 246, "magnetic_order": "none"}, "notes_on_the_results": {"notes": ["The atoms of so soft a crystal can stay where the learned potential left them, with forces under the limit, so the outer atoms' moves are unsure.", "The remaining notes are on the crystal's structure and ground state.", "The crystal's relaxation began in space group Immm with 1 atom in the primitive cell, and ended within 0.03 Å of the higher symmetry of space group Fm-3m.", "Started from a learned potential's guess instead, DFT relaxes the crystal into another form, with space group I4/mmm and 27.22 Å³ per atom, which is 16 meV per atom lower.", "Another structure of this formula, a measured one (COD 9008568) in space group Fd-3m, lies 246 meV per atom below the crystal."]}, "run_times": {"this_property": ["The learned potential PET-OMat, first guess at the structure, which DFT may not use (1 atom): 9 s on 4 vCPUs (AMD EPYC).", "The learned potential PET-OMat, screening and relaxations of candidate slabs, 3 runs (at most 112 atoms): from 18 s (1 face) to 50 s (7 faces) on 16 vCPUs (AMD EPYC), summing to 95 s.", "r²SCAN relaxation in a fixed cell, 4 runs (cell with vacuum): from 7 s (7 atoms, 121 k-points, 4 steps) to 1.8 min (18 atoms, 44 k-points, 23 steps) on 16 vCPUs (AMD EPYC), summing to 2.7 min.", "r²SCAN single point, 5 runs: from 18 s (6 atoms, 256 k-points, cell with vacuum) to 31 s (1 atom, 7,488 k-points) on 4 vCPUs (AMD EPYC), summing to 1.9 min.", "r²SCAN single point, 3 runs: from 15 s (2 atoms, 3,744 k-points) to 35 s (18 atoms, 96 k-points, cell with vacuum) on 16 vCPUs (AMD EPYC), summing to 66 s.", "Together these used 94 vCPU-minutes.", "These runs were for 4 cuts of its faces together."]}}